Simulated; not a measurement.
{"formula": "BaMnF5", "space_group": "P2_12_12_1", "property": "orbital make-up of the electronic states", "method": {"name": "r²SCAN+U (U = 1.7 eV on Mn), with Löwdin's projections of the states", "program": "our DFT code", "known_error": "In our tests on eleven compounds of Cr to Ni, VASP's U, which acts on other orbitals than our DFT code's, gave the d states 1 to 9 points more of the valence edge, in one made the lowest empty state another band's, and moved the d states' centre up by up to 0.4 eV and the anion's p down by up to 0.6 in the five where those were compared, while another choice of orbitals often changes a share by 10 to 60% of itself."}, "notes": ["Our DFT code projects the states on free atoms' orbitals, made orthogonal by Löwdin's method, and our own script averages over energy, so counts and shares are approximate.", "A shell's centre is the mean energy of the middle 80% of its filled states, over all its element's atoms, and its marks are the means around their 10% and 90% points. Its count includes its share of the bonds, so a formally empty shell has one too.", "What a shell has below the lowest energy that is counted, as in the 2s bands of N, O and F, is left out, so its count can be short.", "Energies are from the valence-band top, and states are counted down to −12 eV, or −17 for Ba 5p. A shell may have gaps between its marks, so its centre is a mean and needn't be a level. Weight in a distant band can pull a mark far out, and the centre too.", "The U lowers the filled states of the shell that it acts on and raises the empty ones, so these figures depend on its size.", "The shares of the highest filled and the lowest empty state are means over any states that are degenerate with them. Those within 0.3 eV can differ, since a flatter band nearby can outweigh that state.", "The rest of the states lies in shells that aren't named, such as most elements' outer s, or in no orbital, as between the atoms. Most metals' empty p shells aren't projected on, so their neighbours' counts and shares take in part of that weight.", "The empty d shell of Ba is projected on for the shares, and not for the counts.", "The d shell of Ba is wide enough to take in part of the neighbours' states, so its weight in the filled states can be too high.", "These states are calculated without spin–orbit coupling, which would split Ba 5p.", "The remaining notes are on the crystal's structure and ground state.", "In our tests on five chlorides and bromides, the gap in r²SCAN with a U was up to 1.5 eV too narrow. We have tested no fluoride, whose gap may be several eV too narrow.", "r²SCAN+U can choose the wrong magnetic order, or give one to a crystal that really has none."], "caution": "The crystal's structure or ground state is in some doubt; see the notes after the results.", "structure": {"cell": {"a": 4.832, "b": 5.823, "c": 14.147}, "sites": [["Ba", "4a", 0.2357, 0.13, 0.1617], ["Mn", "4a", 0.157, 0.1138, 0.4159], ["F", "4a", -0.0011, 0.8858, 0.4874], ["F", "4a", 0.0526, 0.8757, 0.0029], ["F", "4a", 0.1463, 0.615, 0.165], ["F", "4a", 0.1945, 0.1296, 0.8226], ["F", "4a", 0.2046, 0.6466, 0.8416]], "relaxed_in": "r²SCAN+U (U = 1.7 eV on Mn)", "starting_structure": "a measured one from the Crystallography Open Database"}, "values": {"filled_shells": {"Ba 5p": {"electrons_per_atom": 6.0, "centre_eV": -10.67, "lower_mark_eV": -10.8, "upper_mark_eV": -9.7}, "Mn 3d": {"electrons_per_atom": 4.8, "centre_eV": -3.82, "lower_mark_eV": -6.1, "upper_mark_eV": -1.1}, "F 2p": {"electrons_per_atom": 5.7, "centre_eV": -3.78, "lower_mark_eV": -5.6, "upper_mark_eV": -2.4}}, "shares_within_0.3_eV_of_the_valence_band_top_percent": {"Mn 3d": 52, "F 2p": 44, "Ba 5d": 1, "the rest": 3}, "shares_within_0.3_eV_of_the_conduction_band_bottom_percent": {"Mn 3d": 63, "F 2p": 33, "Ba 5d": 1, "the rest": 4}, "shares_of_the_highest_filled_state_percent": {"Mn 3d": 51, "F 2p": 46, "the rest": 3}, "shares_of_the_lowest_empty_state_percent": {"Mn 3d": 63, "F 2p": 31, "Ba 5d": 1, "the rest": 4}, "other_spins_edge_below_the_valence_band_top_eV": 2.38, "other_spins_edge_above_the_conduction_band_bottom_eV": 1.92, "top_and_bottom_have_opposite_spins": false}, "ground_state": {"method": "r²SCAN+U", "program": "our DFT code", "energy_above_hull_meV_per_atom": 0, "magnetic_order": "ferromagnetic", "kind_of_order_is_decided_in_this_method": false}, "notes_on_the_results": {"notes": ["The highest energy at which Ba 5p holds most of the states is −10.46 eV, and the next band begins 3.95 eV above that.", "The remaining notes are on the crystal's structure and ground state.", "The magnetic order is undecided, since the lowest states are too close to rank with confidence.", "The gap depends on the order: in r²SCAN+U and on the same k-points, another state, with opposed spins and no net moment, has a gap that is 0.11 eV wider.", "The electrons with a U may settle in several states, and this is the lowest that a search found in this cell."]}, "run_times": {"this_property": ["Our DFT code, r²SCAN+U single point with density of states, 2 runs (28 atoms, 75 k-points, 480-point k-mesh for the density of states, spin-polarised): 3.8 min each on 16 vCPUs (AMD EPYC).", "Of these, the runs added for the analysis of the shells (methods run: r²SCAN+U) used 61 vCPU-minutes.", "Of these, the runs added for the analysis of the band edges (methods run: r²SCAN+U) used 60 vCPU-minutes.", "A calculation may also rest on runs that weren't added for it."]}}